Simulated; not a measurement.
{"formula": "SrBiTeO6", "space_group": "P-31c", "property": "a calculation that gave no result", "of": {"calculation": "magnetocrystalline anisotropy", "settings": {"functional": "r2SCAN", "self-consistent": false}}, "method": {"name": "magnetocrystalline anisotropy, for the crystal as relaxed in r²SCAN", "program": "dft"}, "notes": ["The remaining notes are on the crystal's structure and ground state.", "Without a U, r²SCAN can turn an insulating oxide or halide with moments into a metal.", "r²SCAN can give a metal moments that are too large, or that the real one lacks, and can choose the wrong order.", "By the formula's charges, its Bi or Te has a partly filled s shell, so in the real crystal those ions may split into two valences, and have no moments. In our tests the lowest forms of BaBiO₃, SrBiO₃ and BiO₂ had two Bi sites and no moments."], "caution": "The crystal's structure or ground state is in some doubt; see the notes after the results.", "structure": {"cell": {"a": 5.583, "c": 10.432}, "sites": [["Sr", "2b", 0, 0, 0], ["Bi", "2c", "1/3", "2/3", 0.25], ["Te", "2d", "2/3", "1/3", 0.25], ["O", "12i", 0.0405, 0.3911, 0.6432]], "relaxed_in": "r²SCAN", "starting_structure": "a calculated one from the Alexandria database"}, "ground_state": {"method": "r²SCAN", "program": "dft", "energy_above_hull_meV_per_atom": 68, "magnetic_order": "ferromagnetic", "kind_of_order_is_decided_in_this_method": false}, "notes_on_the_results": {"notes": ["The anisotropy is not settled, since the spins' response to spin–orbit coupling could not be solved.", "The remaining notes are on the crystal's structure and ground state.", "The magnetic order is undecided, since a rougher run with opposed spins, which are slight within the atomic spheres, ended near or below parallel spins and wasn't followed up."]}, "run_times": {"this_calculation": ["r²SCAN single point with force-theorem magnetic anisotropy, stopped by an error (18 atoms, 196 k-points, spin-polarised): 37 s on 16 vCPUs (AMD EPYC)."]}}